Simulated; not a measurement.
{"formula": "KZnF3", "space_group": "Pm-3m", "property": "relaxed structure and ground state", "method": {"name": "HSEsol", "program": "dft", "in_general": "The crystal is relaxed with density functional theory in a plane-wave PAW code, using HSEsol, a hybrid of PBEsol with a quarter of exact exchange at short range, with spin. DFT starts from a learned potential's guess (PET-MAD or PET-OMat) where that lies near the starting structure, and from the starting structure too where the guess goes far. A few collinear magnetic orders are tried wherever a moment survives, and the relaxation keeps the starting symmetry unless such an order lowers it. All this is at 0 K, for perfectly ordered crystals, without zero-point energy, spin–orbit coupling, a Hubbard U or long-range dispersion forces. Here r²SCAN relaxes each crystal first and searches its magnetic orders. HSEsol then relaxes it again on a coarser k-mesh, and its energy is corrected to the usual mesh by the change that r²SCAN shows between the two. In HSE06, where we tested it, that leaves an error of about 2 meV per atom in an insulator, and up to 20 in a metal. Where both functionals give a crystal no moments and a gap of over 0.15 eV, and r²SCAN shows that the coarser mesh displaces its structure, that is corrected in the same way.", "caveats": ["HSEsol keeps HSE06's screening length, which HSE06's authors chose partly by its agreement with 13 solids' measured band gaps, and this crystal may have been among them."]}, "structure": {"cell": {"a": 4.022}, "sites": [["K", "1a", 0, 0, 0], ["Zn", "1b", 0.5, 0.5, 0.5], ["F", "3c", 0, 0.5, 0.5]], "relaxed_in": "HSEsol", "starting_structure": "a measured one from the Crystallography Open Database", "before_relaxation": {"space_group": "Pm-3m", "cell": {"a": 4.05}, "sites": [["K", "1a", 0, 0, 0], ["Zn", "1b", 0.5, 0.5, 0.5], ["F", "3c", 0, 0.5, 0.5]]}}, "values": {"volume_Å3_per_atom": 13.02, "density_g_per_cm3": 4.12, "formation_energy_eV_per_atom": -2.729, "band_gap_eV": 6.27, "least_direct_gap_eV": 8.08, "magnetic_order": "none"}, "measured": ["Measured at an unlisted temperature: a = 4.050 Å (Wyckoff, The Structure of Crystals, second edition, 1931; COD 5910077). Cells that old were often given in kX units, and so may be 0.2% too short. The relaxed volume is 2.1% smaller."], "notes_on_the_results": {"notes": ["Relaxed KZnF₃: space group Pm-3m, 5 atoms in the primitive cell, 13.02 Å³ per atom, 4.12 g/cm³", "Neighbours: K has 12 F at 2.84 Å [KF₁₂ cuboctahedron]. Zn has 6 F at 2.01 Å [ZnF₆ octahedron]. F has 2 Zn at 2.01 Å (180° apart) and 4 K at 2.84 Å. The shortest K–Zn distance is 3.48 Å.", "Formation energy: −2.729 eV per atom, from bcc K (space group Im-3m), hcp Zn (space group P6_3/mmc) and F₂ molecules.", "Magnetism: no moments.", "r²SCAN had relaxed the crystal to 13.25 Å³ per atom.", "Band gap (HSEsol): 6.27 eV, indirect, from R to Γ. The least direct gap is 8.08 eV, at Γ. On this structure r²SCAN's gap is 4.69 eV, and its least direct gap is 6.77 eV."]}, "run_times": {"this_calculation": ["r²SCAN single point, 4 runs (5 atoms): from 2 s (128 k-points, spin-polarised) to 3 s (9×9×9 k-mesh) on 4 vCPUs, summing to 9 s.", "r²SCAN relaxation (5 atoms, 128 k-points, 4 steps): 3 s on 4 vCPUs (Intel Xeon).", "HSEsol relaxation (5 atoms, 54 k-points, 4 steps): 10 s on 16 vCPUs (AMD EPYC).", "r²SCAN single point with band energies, 2 runs (5 atoms, 128 k-points): 1 s (bands at 4 k-points) and 3 s (bands at 45 k-points) on 4 vCPUs.", "HSEsol single point with band energies (5 atoms, 5×5×5 k-mesh, bands at 1 k-point): 5 s on 16 vCPUs (AMD EPYC).", "Together these used 5.1 vCPU-minutes."]}}